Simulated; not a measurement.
{"formula": "CrP3O9", "space_group": "C2/c", "property": "lattice thermal conductivity", "of": {"temperature_K": 300}, "method": {"name": "harmonic phonons by finite displacements in r²SCAN+U", "program": "Our DFT code for the forces and phonopy 4.13 for the interpolation, with our own scripts for the force constants and sums", "known_error": "In our tests of r²SCAN, 11 of 136 crystals with a measured structure had an imaginary mode, and in 7 crystals whose lowest mode was at 20i to 73i cm⁻¹, VASP's lay within 9 cm⁻¹ of it."}, "notes": ["Wavevectors q are in the reciprocal axes of the conventional cell.", "The remaining notes are on the crystal's structure and ground state.", "In our tests on oxides, the gap in r²SCAN with a U missed measured ones by 0.5 eV on average, and was about as often too wide as too narrow.", "r²SCAN+U can choose the wrong magnetic order, or give one to a crystal that really has none."], "caution": "Some of these results are doubtful; see the notes after them.", "values": {"conductivity_W_per_m_K": null}, "structure": {"cell": {"a": 13.074, "b": 6.457, "c": 9.355, "beta": 126.18}, "sites": [["Cr", "4c", 0.25, 0.25, 0], ["P", "4e", 0, 0.4553, 0.25], ["P", "8f", 0.1145, 0.0952, 0.1791], ["O", "4a", 0, 0, 0], ["O", "8f", 0.0571, 0.311, 0.1775], ["O", "8f", 0.1025, 0.4271, 0.9074], ["O", "8f", 0.1403, 0.0288, 0.8314], ["O", "8f", 0.2236, 0.1321, 0.1709]], "relaxed_in": "r²SCAN+U (U = 1 eV on Cr)", "starting_structure": "a calculated one from the Materials Project"}, "ground_state": {"method": "r²SCAN+U", "program": "our DFT code", "energy_above_hull_meV_per_atom": 11, "magnetic_order": "antiferromagnetic"}, "notes_on_the_results": {"notes": ["No conductivity was calculated, since the Boltzmann equation needs every phonon to be real.", "There are imaginary modes at 6 of the 6 wavevectors that were calculated. The lowest calculated mode is 82i cm⁻¹ at q = (1/2, 1/2, 0). It has 96% of its kinetic energy on O. O moves furthest. So the crystal would distort at 0 K, unless zero-point motion prevents it. Heat can make such a structure stable, which harmonic phonons can't show.", "The remaining notes are on the crystal's structure and ground state.", "The crystal lies 11 meV per atom above another structure of this formula, a measured one (COD 2106239) in space group P2_1/c."]}, "run_times": {"this_property": ["Our DFT code, r²SCAN+U single point, 191 runs (spin-polarised): from 16 s (52 atoms, 16 k-points) to 2.8 min (104 atoms, 8 k-points) on 16 vCPUs (AMD EPYC), summing to 2.1 h.", "Our DFT code, PBEsol+U single point, 2 runs (52 atoms, spin-polarised): 8 s (18 k-points) and 25 s (60 k-points) on 16 vCPUs (AMD EPYC).", "Our DFT code, PBEsol+U relaxation (52 atoms, 18 k-points, spin-polarised, 6 steps): 22 s on 16 vCPUs (AMD EPYC).", "Our DFT code, PBEsol+U single point with band energies, 2 runs (52 atoms, 60 k-points, spin-polarised): 34 s (bands at 11 k-points) and 55 s (bands at 44 k-points) on 16 vCPUs (AMD EPYC).", "Our DFT code, PBEsol+U DFPT permittivity and Born charges with their ground state (52 atoms, 18 k-points, spin-polarised): 10 min on 16 vCPUs (AMD EPYC).", "phonopy, phonon spectrum and thermal properties from given force constants (26 atoms): 12 s on 4 vCPUs (AMD EPYC).", "phonopy, phonon density of states from given force constants (26 atoms): 5 s on 4 vCPUs (AMD EPYC).", "Together these used 38 vCPU-hours."]}}